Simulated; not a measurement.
{"formula": "CaZrV2O8", "space_group": "I-4m2", "property": "second-order optical susceptibility", "method": {"name": "r²SCAN perturbation theory to third order, for the electrons at low frequency with the ions held", "program": "The DFT code, with our own scripts for the figures over directions", "known_error": "In our tests on 17 crystals with gaps over 1.5 eV in r²SCAN, a main entry was typically 15% from the one measured with infrared light and at worst 3 times it, in NaNO₂, and small entries were far rougher."}, "notes": ["The response has local fields but no excitons, and keeps r²SCAN's own gap, which is about 2.9 eV on its k-mesh, though a mesh can miss the band edges.", "d is half of χ⁽²⁾, in Voigt's notation with x, y and z along a, b and c. Symmetry, and Kleinman's at low frequency, gives the entries that aren't listed, and all change sign in the inverted crystal.", "A powder's d is Kurtz and Perry's root mean square over orientations, which ignores phase matching. The largest d is a size, without its sign.", "The remaining notes are on the crystal's structure and ground state.", "In our tests on thirteen oxides of pentavalent V, the gap in r²SCAN was from 13% narrower than the measured one to 30% wider, and more often wider."], "values": {"powder_d_pm_per_V": 2.99, "largest_d_with_pump_and_harmonic_polarised_alike_pm_per_V": 4.09, "light_polarised_for_that_d": "at θ = 55° from z and φ = 0° from x", "d_pm_per_V": {"d31": -3.54}, "refractive_indices_for_light_polarised": {"across c": 2.018, "along c": 2.242}, "miller_ratio_pm_per_V": 0.077}, "structure": {"cell": {"a": 7.011, "c": 6.143}, "sites": [["Ca", "2a", 0, 0, 0], ["Zr", "2c", 0, 0.5, 0.25], ["V", "2b", 0, 0, 0.5], ["V", "2d", 0, 0.5, 0.75], ["O", "8i", 0.1964, 0, 0.6649], ["O", "8i", 0.3219, 0, 0.0612]], "relaxed_in": "r²SCAN", "starting_structure": "a calculated one from the Materials Project"}, "ground_state": {"method": "r²SCAN", "program": "dft", "energy_above_hull_meV_per_atom": 0, "magnetic_order": "none"}, "notes_on_the_results": {"notes": ["Miller's ratio is the powder's d over the cube of the mean linear susceptibility. The run bounds its own numerical error at 0.01 pm/V in an entry of d."]}, "run_times": {"this_property": ["r²SCAN DFPT Raman tensors and χ⁽²⁾ with their ground state (12 atoms, 4×4×4 k-mesh, further k-points of its own for the field's response): 19 s on 16 vCPUs (AMD EPYC)."]}}